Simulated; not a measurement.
{"step": "BH2Br* → BH2* + Br*", "face": "Mo(321)", "about": "Part of a network of reactions for the thermal atomic layer deposition of Mo on itself. The slab was cut from the crystal at rev-vdW-DF2's lattice (a = 3.149 Å), and is 8.2 Å thick, with its lowest 45% of atoms held. It has narrow (110) terraces, between close-packed steps. In rev-vdW-DF2's tests of this slab with Cl, CO and an adatom, a finer k-mesh than the energies' moved an energy of adsorption by up to 0.02 eV (0.9%), a wider cell (where the site was the same) by 0.010 eV (0.5%), and more held layers by 0.007 eV (0.4%), where the percentages are of those energies' mean size.", "method": "Plane-wave PAW DFT in our DFT code. rev-vdW-DF2 made the structures and vibrations, from starts that learned potentials proposed, and r²SCAN+rVV10, optB88-vdW and RPBE are single points on those structures. optB88-vdW is close kin to rev-vdW-DF2, so their agreement shows little, and RPBE has no dispersion, so it binds large fragments too weakly. A star marks what is adsorbed. Each fragment is alone in its cell on a clean face, where a film that grows is crowded and rough. Energies are electronic, with no zero-point energy unless they say so. The slab is Mo66, with its lowest 30 atoms held, in a cell of 1.11 nm² by 25 Å, with a dipole correction. Its k-mesh is 2×2 shifted for structures and 3×3 for energies, which are extrapolated from a Gaussian smearing of 0.2 eV. Each energy had a search for lower electronic states. rev-vdW-DF2's also tested for a magnet, and the other methods have spin only where it found one. Wavenumbers are with the slab held still, so by the reduced mass the stretch of a bond to one of its atoms is too low, by up to about half where that atom is much the lighter. Reactants and products are each at their lowest found, and apart, from runs that aren't among those timed here. Free molecules and solids were relaxed in rev-vdW-DF2 too, in cells and meshes of their own, and each method has one cutoff for them and the slab. Atoms count as bonded within 1.22 times the sum of their covalent radii plus 0.1 Å, and hollows of different stacking aren't told apart.", "search": "The learned potential PET-MAD began 18 scans and 40 guesses with the bonds half made, and refined the lowest, which it also tried at 24 other places. Another learned potential climbed from 32 copies of the lowest tops. DFT tried 3 of the lowest paths, and a lower one may exist. Moves between sites and conformers are taken to be faster than the step. One calculator jumped between all these structures, which is the likely cause of any warning on its trajectory's energy.", "known_errors": ["Against 15 barriers of small molecules on Ru, Rh, Ir and NiAl, derived from measurements (three are those of functionals that match molecular beams, one of them RPBE), the mean absolute error was 0.41 eV (46% of the mean size) in rev-vdW-DF2, 0.50 (55%) in r²SCAN+rVV10, 0.35 (39%) in optB88-vdW and 0.16 (18%) in RPBE. On average rev-vdW-DF2 put the 7 from the gas 0.56 eV (77%) too low, the 5 splittings on the surface 0.29 eV (31%) too low and the 3 recombinations 0.28 eV (22%) too high. In rev-vdW-DF2, 29 differences between them of over 0.2 eV (0.87 on average) were 58% off, and 86% had the right sign. So rev-vdW-DF2 missed our pass mark (0.2 eV and 25%, with differences under 50% off and 85% right in sign). RPBE met it. Trends between faces are barely tested. No measured case had a halogen, a precursor or a large ligand, or was on Mo or a silicide.", "A random 162 steps were searched again on PET-MAD alone, about three times as hard and from another seed. In rev-vdW-DF2 its top was over 0.1 eV lower (about 14% of a typical barrier) in 24, and that much higher in 11. Only 10 of the lower ones were converged saddles that lead to the products, and those were at most 0.5 eV lower.", "As a test of the program alone, VASP made r²SCAN+rVV10 single points on the same structures for 1099 steps of smaller fragments without spin. Its barriers differed from our DFT code's by a mean 0.004 eV (0.6% of their mean size), and by at most 0.03."], "outcome": "The top is a saddle that was converged on DFT's forces, with a negative curvature along its mode. DFT relaxations from its two sides gave the structures before and after it. Those could stop at 0.05 eV/Å, so either may be a shelf and no true minimum.", "top_above_the_reactants_eV": {"rev-vdW-DF2": 0.0, "r²SCAN+rVV10": 0.01, "optB88-vdW": -0.01, "RPBE": 0.0, "range": "0.02 eV, of values near zero (0.02 eV without RPBE)"}, "top_above_the_free_molecule_eV": {"rev-vdW-DF2": -2.95, "r²SCAN+rVV10": -3.21, "optB88-vdW": -2.81, "RPBE": -2.01, "range": "1.20 eV, 44% of their mean size (0.40 eV without RPBE)", "signs": "agree"}, "reaction_energy_eV": {"rev-vdW-DF2": -1.5, "r²SCAN+rVV10": -1.68, "optB88-vdW": -1.5, "RPBE": -1.69, "range": "0.19 eV, 12% of their mean size (0.18 eV without RPBE)", "signs": "agree"}, "rates": {"about": "By transition-state theory, at kT/h over the highest in free energy of the top and the two sides, with no tunnelling, diffusion or count of equivalent paths. Where two fragments meet, a constant is per site, and is to be multiplied by both coverages. The adsorbate's atoms vibrate harmonically on a rigid slab, with imaginary modes and those under 50 cm⁻¹ raised to that, which understates the entropy of what is loosely bound.", "°C": [200, 300, 400], "forward": {"rev-vdW-DF2_zero_point_change_to_the_top_eV": -0.02, "rev-vdW-DF2_prefactor_over_the_top_at_300_°C_per_s": "3.4e+12", "log10_rate_constant_per_s": {"rev-vdW-DF2": [12.7, 12.7, 12.7], "r²SCAN+rVV10": [12.7, 12.7, 12.7], "optB88-vdW": [12.8, 12.8, 12.7], "RPBE": [12.7, 12.7, 12.7], "range": [0.1, 0.1, 0.0], "range_without_RPBE": [0.1, 0.1, 0.0]}}, "backward": {"rev-vdW-DF2_zero_point_change_to_the_top_eV": 0.01, "rev-vdW-DF2_prefactor_over_the_top_at_300_°C_per_s": "2.7e+12", "log10_rate_constant_per_s": {"rev-vdW-DF2": [-3.7, -0.9, 1.1], "r²SCAN+rVV10": [-5.6, -2.4, -0.2], "optB88-vdW": [-3.6, -0.8, 1.2], "RPBE": [-5.7, -2.6, -0.3], "range": [2.1, 1.8, 1.5], "range_without_RPBE": [2.0, 1.6, 1.4]}}, "from_the_gas": {"about": "Of an ideal gas that is trapped at every collision, and then either leaves or takes this step, on 15 sites a nm².", "collisions_per_site_and_s_at_10_Pa": [8400.0, 7600.0, 7000.0], "log10_chance_per_collision": {"rev-vdW-DF2": [0.0, 0.0, 0.0], "r²SCAN+rVV10": [0.0, 0.0, 0.0], "optB88-vdW": [0.0, 0.0, 0.0], "RPBE": [0.0, 0.0, 0.0], "range": [0.0, 0.0, 0.0], "range_without_RPBE": [0.0, 0.0, 0.0]}}}, "in_rev-vdW-DF2": {"apart": {"BH2Br*": "B to 3 Mo; H to 1 Mo (×2); Br to 2 Mo", "BH2*": "B to 4 Mo; H to 1 Mo (×2)", "Br*": "Br to 2 Mo"}, "along_the_path": {"before": {"eV_against_the_top_on_the_structures_mesh": -0.01, "parting_B1–Br4_Å": 2.21, "bonded": "B to 3 Mo; H to 1 Mo (×2); Br to 2 Mo"}, "top": {"eV_against_the_top_on_the_structures_mesh": 0.0, "parting_B1–Br4_Å": 2.42, "bonded": "B to 3 Mo; H to 1 Mo (×2); Br to 2 Mo"}, "after": {"eV_against_the_top_on_the_structures_mesh": -0.36, "parting_B1–Br4_Å": 3.47, "bonded": "B to 3 Mo; H to 1 Mo; Br to 3 Mo"}}, "at_the_top": {"bonds_to_the_slab_Å": {"B1–Mo(s)": [2.22, 2.24, 2.54], "H2–Mo(s)": [2.03], "H3–Mo(s)": [1.99], "Br4–Mo(s)": [2.68, 2.7]}, "own_bonds_Å": {"B1–H2": 1.26, "B1–H3": 1.26, "B1–Br4": 2.42}, "bader_charge_e": -0.95, "bader_charges_e": {"B1": 0.6, "H2": -0.54, "H3": -0.55, "Br4": -0.46}, "work_function_eV": {"clean": 4.45, "with_it": 4.45}, "d_band_centre_of_the_bonded_atoms_when_clean_eV": -0.19, "largest_move_of_a_slab_atom_Å": 0.1, "wavenumbers_cm-1": "94i 86 122 166 362 401 531 745 951 1152 2018 2101", "structure_Å": "B1 0.00 0.00 0.98; H2 -0.93 0.55 1.63; H3 0.62 -0.91 1.60; Br4 1.63 1.71 1.52; Mo(s) 0.08 0.66 -1.47; Mo(s) 0.13 -2.03 0.04; Mo(s) -2.00 -0.09 0.03; Mo(s) 1.07 3.13 -0.69; Mo(s) 3.05 1.17 -0.70"}}, "notes": ["No barrier was sought between the gas and its adsorbed state."], "run_times": ["a search for a fragment's poses with the learned potential PET-MAD (70 atoms): 118 s on 16 vCPUs (Intel Xeon).", "a search for a step's saddles with the learned potential PET-MAD (70 atoms): 426 s on 16 vCPUs (AMD EPYC).", "rev-vdW-DF2 search for a saddle and its ends in our DFT code, with the learned potential PET-MAD choosing the steps, 2 runs (70 atoms): 464 to 632 s each on 16 vCPUs (AMD EPYC, Intel Xeon).", "rev-vdW-DF2 relaxation of a slab in our DFT code (66 atoms): 29 s on 16 vCPUs (AMD EPYC).", "rev-vdW-DF2 single point on a slab in our DFT code, with a search for lower electronic states, 3 runs (66 to 70 atoms): 16 to 626 s each on 16 vCPUs (AMD EPYC).", "r²SCAN+rVV10 single point on a slab in our DFT code, with a search for lower electronic states, 2 runs (66 to 70 atoms): 117 to 370 s each on 16 vCPUs (AMD EPYC, Intel Xeon).", "optB88-vdW single point on a slab in our DFT code, with a search for lower electronic states, 2 runs (66 to 70 atoms): 36 to 79 s each on 16 vCPUs (AMD EPYC, Intel Xeon).", "RPBE single point on a slab in our DFT code, with a search for lower electronic states, 2 runs (66 to 70 atoms): 34 to 189 s each on 16 vCPUs (AMD EPYC, Intel Xeon).", "searches for saddles and their ends with a learned potential, and not DFT (70 atoms): 20 s on one shared H100.", "rev-vdW-DF2 force constants of an adsorbate by finite differences in our DFT code (70 atoms): 700 s on 16 vCPUs (Intel Xeon)."]}